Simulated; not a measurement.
{"formula": "Tl4CaBr6", "space_group": "R-3c", "property": "electric field gradients and quadrupole couplings", "method": {"name": "r²SCAN+rVV10", "program": "dft", "known_error": "In our tests on 74 crystals, 83 quadrupole couplings of various elements lay typically 10% from the measured ones, and within 25% four times in five, though small ones can be far off."}, "notes": ["The gradients are for atoms at rest. Vzz is the tensor's principal value of largest size. A coupling is the size of eQVzz/h, for the isotope's tabulated quadrupole moment Q (Stone, IAEA, INDC(NDS)-0833, 2021). A site's number counts its element's sites in the structure's order.", "Spin–orbit coupling is left out, which can move the gradients at and beside Tl. In our tests it moved some heavy elements' by next to nothing, and Bi's in Bi₂Se₃ by over half.", "We haven't compared a gradient at Tl1 and Tl2 with measurement, so the known error doesn't cover it.", "The remaining notes are on the crystal's structure and ground state.", "Without spin–orbit coupling, the gap in r²SCAN+rVV10 of a halide of Tl or Pb is typically about 10% too narrow.", "With spin–orbit coupling a gap in r²SCAN+rVV10 is usually too narrow, so it needn't be nearer the real one than the gap without."], "caution": "Some of these results are doubtful; see the notes after them.", "values": {"sites": {"Tl1": {"Vzz_1e21_V_per_m2": -9.35, "asymmetry": 0.0}, "Tl2": {"Vzz_1e21_V_per_m2": -4.75, "asymmetry": 0.02}, "Ca": {"Vzz_1e21_V_per_m2": -0.018, "asymmetry": 0.0, "isotope": "43Ca", "quadrupole_coupling_size_MHz": 0.018, "highest_NQR_line_MHz": 0.004}, "Br": {"Vzz_1e21_V_per_m2": 2.65, "asymmetry": 0.89, "Vzz_axis": "at 49° to its shortest bond (to Ca)", "isotope": "79Br", "quadrupole_coupling_size_MHz": 19.7, "highest_NQR_line_MHz": 11.1}}}, "structure": {"cell": {"a": 12.717, "c": 15.834}, "sites": [["Tl", "6a", 0, 0, 0.25], ["Tl", "18e", 0.3805, 0, 0.25], ["Ca", "6b", 0, 0, 0], ["Br", "36f", 0.0341, 0.1989, 0.3949]], "relaxed_in": "r²SCAN+rVV10", "starting_structure": "a calculated one from the Alexandria database"}, "ground_state": {"method": "r²SCAN+rVV10", "program": "dft", "energy_above_hull_meV_per_atom": 22, "magnetic_order": "none"}, "notes_on_the_results": {"notes": ["By Löwdin's projections, Br's p orbital along the axis of Vzz holds 1.79 electrons, and the two across it 1.81 each on average. These counts move charge from anions to cations, so they compare only between sites with like neighbours, and to about 0.03 electron. In our tests an imbalance of under 0.2 electron followed the gradient poorly.", "Where the asymmetry is near 1, Vzz's sign and axis say little."]}, "run_times": {"this_property": ["r²SCAN+rVV10 single point with electric field gradients (22 atoms, 54 k-points): 15 s on 16 vCPUs (Intel Xeon).", "r²SCAN+rVV10 single point (22 atoms, 54 k-points): 21 s on 16 vCPUs (Intel Xeon).", "Together these used 9.6 vCPU-minutes."]}}